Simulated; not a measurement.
{"formula": "GdWO4Cl", "space_group": "C2/m", "property": "effective masses", "method": {"name": "r²SCAN without spin–orbit coupling or phonons, as the bare bands' conductivity masses, averaged over each edge's carriers at 300 K", "program": "The DFT code and BoltzTraP2 26.3.1", "known_error": "We have no test on magnets, whose masses depend strongly on the functional."}, "notes": ["A carrier's mass is the harmonic mean over directions.", "The distance to the next band is the least at one k-point, among the states within 0.1 eV of the edge.", "Spin–orbit coupling on its heavy atoms can change the masses markedly.", "The moments are held in their order, which a real crystal may have lost at 300 K. Another order, even of nearly the same energy, can halve or double a heavy mass.", "Values are capped at 50 mₑ. A heavier mass is only rough, and the interpolation's noise can make it far too light.", "Coordinates of k are in the reciprocal axes of the conventional cell.", "The remaining notes are on the crystal's structure and ground state.", "In a wide-gap oxide of Ti, V, Nb, Ta, Mo or W, the gap in r²SCAN is typically 0 to 15% below the measured edge of absorption, by our tests.", "r²SCAN can choose the wrong magnetic order, or give one to a crystal that really has none."], "caution": "Some of these results are doubtful; see the notes after them.", "structure": {"cell": {"a": 10.356, "b": 7.347, "c": 6.916, "beta": 107.36}, "sites": [["Gd", "4i", 0.2227, 0, 0.1154], ["W", "4i", 0.3632, 0, 0.7338], ["O", "4i", 0.2968, 0, 0.4686], ["O", "4i", 0.4582, 0, 0.1968], ["O", "8j", 0.1987, 0.3114, 0.155], ["Cl", "4i", 0.0106, 0, 0.764]], "relaxed_in": "r²SCAN", "starting_structure": "a calculated one from the Materials Project"}, "values": {"electron_mass_mₑ": 1.6, "electron_masses_by_direction_mₑ": {"at 10° from a": 1.3, "along b": 1.6, "at 10° from the normal to the ab plane": 2.1}, "electron_density_of_states_mass_mₑ": 1.5, "effective_density_of_conduction_states_at_300_K_per_cm3": 4.8e+19, "conduction_bottom_at": "zone-boundary point k = (0, 0, 0.5)", "distance_to_the_next_conduction_band_of_its_spin_eV": 0.16, "hole_mass_mₑ": 1.8, "hole_masses_by_direction_mₑ": {"along c": 0.61, "along b": "over 50", "normal to the bc plane": "over 50"}, "hole_density_of_states_mass_mₑ": 9.9, "effective_density_of_valence_states_at_300_K_per_cm3": 7.8e+20, "valence_top_at": "zone-boundary point k = (0.5, 0.5, 0)", "distance_to_the_next_valence_band_of_its_spin_eV": 0.21}, "ground_state": {"method": "r²SCAN", "program": "dft", "energy_above_hull_meV_per_atom": 0, "magnetic_order": "antiferromagnetic", "kind_of_order_is_decided_in_this_method": false}, "notes_on_the_results": {"notes": ["Holes, whose edge lies at the zone-boundary point k = (0.5, 0.5, 0): 0.61 mₑ along c, 240 along b and 270 normal to the bc plane, with a harmonic mean of 1.83. Their density-of-states mass, with all bands and valleys, is 9.91 mₑ. At the edge's own wavevector, the next band of its spin lies 0.45 eV lower. Among the states within 0.1 eV of the edge, that vertical distance falls to about 0.21 eV.", "HSE06 puts the valence top at Γ, so the holes' masses may differ from these.", "The remaining notes are on the crystal's structure and ground state.", "The magnetic order is undecided, since the lowest states are too close to rank with confidence.", "The gap depends on the order: in r²SCAN and on the same k-points, another state, with a net moment of 7.0 μB per formula unit, has a gap that is 0.07 eV narrower."]}, "run_times": {"this_property": ["r²SCAN single point with band energies, 5 runs (14 atoms, 180 k-points, spin-polarised): from 27 s (bands at 72 k-points) to 53 s (bands at 320 k-points) on 16 vCPUs (AMD EPYC), summing to 3.8 min.", "BoltzTraP2, band interpolation and Boltzmann transport (14 atoms, 14 bands, 585 irreducible k-points): 7 s on 4 vCPUs (AMD EPYC).", "Together these used 62 vCPU-minutes."]}}